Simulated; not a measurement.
{"formula": "Zn3WN4", "space_group": "Pmn2_1", "property": "point defect", "of": {"defect": "interstitial H"}, "method": {"name": "r²SCAN supercell at one k-point, searched from several starting structures in PBEsol, corrected for its size, and set against HSE06's band edges", "program": "VASP 6.6.1, with our DFT code for the band edges and the permittivity, and pydefect 0.10.1 for the correction", "known_error": "Hydrogen's levels were 0.07 eV from measured ones on average in eight semiconductors, though in wide gaps it came out deep where a shallow state is also seen; formation energies were 0.5 eV off for Schottky and Frenkel pairs, nearly all in halides, and a like calculation of neutral oxygen vacancies was 0.8 eV off."}, "notes": ["Charges from +1 to −1 were calculated, in a supercell of 64 atoms whose images lie 10.1 Å apart. There, at one mean-value k-point, away from Γ, VASP relaxed twelve defect structures with PBEsol, and then, with r²SCAN, the best at each charge that the defect held. A relaxation stops, often at its first step in the second functional, once it is predicted to gain under 4 meV more in the first or 8 meV in the second, and that gain is counted. One that runs out of steps may have up to 50 meV left. The size correction (after Kumagai and Oba) uses a static permittivity of 11.4 to 13.6 by axis.", "Only its likeliest places were calculated, so a lower one may have been missed. Only the nearest neighbours are listed, so longer bonds may be left out. HSE06 often makes so wide a gap too narrow, by a few tenths of an eV or, in the widest, by over 2 eV, so levels may lie further from one edge or both than is given, and one just inside the true gap may be missed. The edges' error also passes into the formation energies of charged states, and of those with a shallow or localised carrier.", "The remaining notes are on the crystal's structure and ground state.", "The gap in r²SCAN is typically 20 to 30% too narrow, by our tests."], "values": {"host_band_gap_eV": 3.84, "stable_charges": [1, -1], "transition_levels": [{"charges": "+1/-1", "above_valence_band_eV": 2.6, "below_conduction_band_eV": 1.25}], "formation_energy_with_fermi_level_at_valence_band_top_eV": {"+1": -0.42, "-1": 4.77}, "formation_energy_with_fermi_level_in_mid_gap_eV": 1.5, "growth_for_these_energies": {"favours_the_defect": "most", "chemical_potentials_from_elements_at_0_K_eV": {"H": -0.71}, "in_equilibrium_with": ["H₂ gas at 1000 K and 1 bar"]}}, "structure": {"cell": {"a": 6.514, "b": 5.634, "c": 5.309}, "sites": [["Zn", "2a", 0, 0.1676, 0], ["Zn", "4b", 0.2487, 0.3324, 0.4993], ["W", "2a", 0, 0.83, 0.5], ["N", "2a", 0, 0.1433, 0.6163], ["N", "2a", 0, 0.8292, 0.1498], ["N", "4b", 0.2366, 0.6735, 0.6159]], "relaxed_in": "r²SCAN", "starting_structure": "a calculated one from the Materials Project"}, "ground_state": {"method": "r²SCAN", "program": "our DFT code", "energy_above_hull_meV_per_atom": 0, "magnetic_order": "none"}, "notes_on_the_results": {"notes": ["Aligned by the mean electrostatic potential, HSE06's valence-band top lies 0.57 eV below r²SCAN's, and its conduction-band bottom 0.25 eV above r²SCAN's, whose gap is 3.02 eV with the supercell's settings. These values leave out spin–orbit coupling, which hardly changes the ground state's gap. Unless it is said below, a deep level stays put while those edges move, so its depth changes by that edge's shift.", "The level (+1/−1) takes more than one electron at once (negative U), and there the charge 0 lies 0.44 eV higher with its electron self-trapped (and its self-interaction taken out).", "At a charge of +1, it has 1 N at 1.03 Å, and one Zn atom has moved 0.8 Å away from it. At a charge of −1, it has 1 W at 1.87 Å and 2 Zn at 1.88 Å.", "The following capture's numbers are only for information, and aren't settled, since one of its two states is never stable. At a charge of 0 the defect can capture a hole from the valence-band top, which frees 3.03 eV. The atoms then move, by 2.0 amu^½ Å in mass-weighted distance, and give 0.60 eV to phonons, so the emission peaks at 2.44 eV. Of that relaxation, 0.17 eV is the correction for the cell's size, mostly for the ions' polarisation beyond it. The motion and its forces are only those within the cell. By the forces that set off that motion, the phonons' mean energy is 77 meV, and so the Huang–Rhys factor is 7.7. That makes the band 0.51 eV wide at half its height in the cold, and 0.53 eV at 300 K. The two states' parabolas cross 2.5 eV up, which is the classical barrier to capture without light. Any error in HSE06's gap passes into these energies. This capture is at the level (+1/0), 3.03 eV above the valence-band top and 0.81 eV below the conduction-band bottom. That isn't among the levels above, since the state at a charge of 0 misses being stable by 0.44 eV where it comes nearest. In that state the electron traps itself. 63% of its orbital is on one W, with 7% on one N nearby. The W's 4 bonds to N, of 1.84 to 1.95 Å, lengthen by between 0.02 and 0.09 Å.", "With the Fermi level at the valence-band top, the formation energy is 2.61 eV at a charge of 0. By these runs that charge is never stable.", "H₂ is taken as no richer than at 1000 K and 1 bar, and all else is at 0 K. With the Fermi level less than 0.42 eV above the valence-band top its energy is below zero, so it would form until it had pushed the Fermi level back."]}, "run_times": {"this_property": ["Our DFT code, r²SCAN single point (16 atoms, 48 k-points): 11 s on 4 vCPUs (AMD EPYC).", "Our DFT code, HSE06 single point with band energies (16 atoms, 54 k-points, bands at 6 k-points): 1.8 min on 16 vCPUs (AMD EPYC).", "Our DFT code, r²SCAN single point with band energies (16 atoms, 108 k-points, bands at 4 k-points): 21 s on 4 vCPUs (AMD EPYC).", "Our DFT code, r²SCAN DFPT Γ-point phonons, permittivity and Born charges with their ground state (16 atoms, 48 k-points, further k-points of its own for the field's response): 45 s on 16 vCPUs (AMD EPYC).", "pydefect, finite-size charge corrections, 17 runs: 2 to 4 s each on 4 vCPUs, summing to 44 s.", "Its runs, timed or not, include those on the perfect crystal, and any on an element, but not those behind its hull of competing phases."]}}